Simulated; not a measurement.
{"formula": "Cu10ZnAl6", "space_group": "P-31m", "property": "orbital make-up of the electronic states", "method": {"name": "r²SCAN, with Löwdin's projections of the states", "program": "our DFT code", "known_error": "In our tests on 61 crystals, our DFT code and VASP agreed within 0.05 eV on a centre and 1 point on a share nine times in ten, but another choice of orbitals often changes a share by 10 to 60% of itself, and typically moves a centre by 0.1 eV, or by 0.3 for an early metal's d and 0.7 for a metal's p."}, "notes": ["Our DFT code projects the states on free atoms' orbitals, made orthogonal by Löwdin's method, and our own script averages over energy, so counts and shares are approximate.", "A shell's centre is the mean energy of the middle 80% of its filled states, over all its element's atoms, and its marks are the means around their 10% and 90% points. Its count includes its share of the bonds, so a formally empty shell has one too.", "In our tests against measurement (in arXiv:1505.05245 and arXiv:2007.11150), r²SCAN put the d states of Zn and Cd 1.6 to 3.2 eV too high.", "Energies are from the Fermi level, and states are counted down to −12 eV, or −17 for Zn 3d and Al 3p. A shell may have gaps between its marks, so its centre is a mean and needn't be a level. Weight in a distant band can pull a mark far out, and the centre too.", "Densities of states are of both spins, and are converged to about 5%, except beside narrow peaks and in dips. Those at the Fermi level are averaged over about 0.1 eV, so beside a steep edge they take in its tail.", "The rest of the states lies in shells that aren't named, such as most elements' outer s, or in no orbital, as between the atoms. Most metals' empty p shells aren't projected on, so their neighbours' counts and shares take in part of that weight."], "structure": {"cell": {"a": 7.102, "c": 5.042}, "sites": [["Cu", "2c", "1/3", "2/3", 0], ["Cu", "2d", "1/3", "2/3", 0.5], ["Cu", "6k", 0.3052, 0, 0.3344], ["Zn", "1a", 0, 0, 0], ["Al", "6k", 0.351, 0, 0.8199]], "relaxed_in": "r²SCAN", "starting_structure": "a calculated one from the Alexandria database"}, "values": {"filled_shells": {"Cu 3d": {"electrons_per_atom": 9.7, "centre_eV": -3.83, "lower_mark_eV": -5.1, "upper_mark_eV": -2.7}, "Zn 3d": {"electrons_per_atom": 9.9, "centre_eV": -8.07, "lower_mark_eV": -8.3, "upper_mark_eV": -7.5}, "Al 3p": {"electrons_per_atom": 2.8, "centre_eV": -4.22, "lower_mark_eV": -8.3, "upper_mark_eV": -0.9}}, "states_at_the_fermi_level_per_eV_per_atom": 0.19, "mean_states_per_eV_per_atom_in_ranges_from_the_fermi_level": {"−1.5 to 0 eV": 0.28, "−0.3 to 0 eV": 0.19, "0 to 0.3 eV": 0.18, "0 to 1.5 eV": 0.21}, "shares_at_the_fermi_level_percent": {"Al 3p": 48, "Cu 3d": 18, "the rest": 34}, "states_at_the_fermi_level_per_eV_per_atom_of_its_element": {"Cu 3d": 0.056, "Zn 3d": 0.008, "Al 3p": 0.25}}, "ground_state": {"method": "r²SCAN", "program": "our DFT code", "energy_above_hull_meV_per_atom": 73, "magnetic_order": "none"}, "notes_on_the_results": {"notes": ["Within 1.5 eV of the Fermi level the density of states, per eV and atom and averaged over about 0.1 eV, is highest (0.38) at the lower end of that range. Within 1.5 eV of the Fermi level it is lowest (0.17) at +0.05 eV."]}, "run_times": {"this_property": ["Our DFT code, r²SCAN single point with density of states (17 atoms, 252 k-points, 1,573-point k-mesh for the density of states): 52 s on 16 vCPUs (Intel Xeon)."]}}